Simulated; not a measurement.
{"formula": "Ba6PtAu2P", "space_group": "R3", "property": "Bader charges", "method": {"name": "r²SCAN, with Bader's analysis of the density", "program": "our DFT code", "known_error": "In our tests on over 100 crystals, our DFT code's and VASP's mean charges of an element differed by 0.01 e in the median, and by about 0.3 e at most, in perchlorates, where our DFT code's match a calculation with all the electrons."}, "notes": ["A Bader charge is not an oxidation state: in a salt it's usually smaller, and in an alloy it also counts how the atoms share the space.", "Our own script averages the atoms' charges, and gives any maximum of the density on a bond between two like atoms of a non-metal or metalloid to those atoms.", "Electrons between the atoms, as in an electride, count as an atom's unless the density has a maximum there.", "The values leave out spin–orbit coupling."], "values": {"mean_charges_e": {"Ba": 1.13, "Pt": -1.79, "Au": -1.54, "P": -1.93}, "mean_basin_volumes_Å3": {"Ba": 37.4, "Pt": 47.9, "Au": 53.3, "P": 45.3}}, "structure": {"cell": {"a": 8.044, "c": 22.703}, "sites": [["Ba", "9b", 0.0108, 0.3667, 0], ["Ba", "9b", 0.0116, 0.6423, 0.5008], ["Pt", "3a", 0, 0, 0.2452], ["Au", "3a", 0, 0, 0.4308], ["Au", "3a", 0, 0, 0.9329], ["P", "3a", 0, 0, 0.7437]], "relaxed_in": "r²SCAN", "starting_structure": "a calculated one from the Alexandria database"}, "ground_state": {"method": "r²SCAN", "program": "our DFT code", "energy_above_hull_meV_per_atom": 81, "magnetic_order": "none"}, "run_times": {"this_property": ["Our DFT code, r²SCAN single point with Bader charges (10 atoms, 6×6×6 k-mesh): 21 s on 16 vCPUs (AMD EPYC)."]}}